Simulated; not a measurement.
{"property": "capture of carriers at a defect's level", "host": "α-Al₂O₃", "formula": "Al2O3", "space_group": "R-3c", "defect": "Zr on a site of Al next to Zr on a site of Al", "symbol": "Zr_Al–Zr_Al", "level": "(-1/-2)", "series": ["Capture at the levels of Zr_Al–Zr_Al in α-Al₂O₃", "Capture at the (-1/-2) level of Zr_Al in α-Al₂O₃, alone and with a neighbouring defect"], "method": "Every value is calculated by DFT, and not measured, in our plane-wave PAW DFT code. Each is under its method's name: the screened hybrid HSE06; DD-r²SCAN, which is r²SCAN with a share of 1/ε∞ = 0.322 of unscreened exact exchange; the middle-range hybrid HISS; or plain r²SCAN, whose gap is too narrow. The cell has 190 sites, on r²SCAN's lattice, with one mean-value k-point and smooth cutoffs centred on 510 eV (HSE06 and HISS) and 540 eV (DD-r²SCAN and r²SCAN). Each charge's start came from a search of many sites, shapes and spins in r²SCAN and HSE06, on an earlier build. HSE06 relaxed those starts. To find two states that a downhill path joins, one charge's structure is then given the other charge and relaxed. Each method relaxed both states at those spins, and followed each along the line through the minima, with closed shells kept unpolarised. Lower electronic states were searched for at both minima's structures, and not at the other points. The points take a looser SCF tolerance than the default, which moved a test's energy by under 0.2 meV. Where the carrier leaves its orbital on the defect, the difference of the two curves is extended as a straight line. Levels have Kumagai and Oba's correction (Phys. Rev. B 89, 195205), and count from that method's own band edges. The ions beyond the cell are added, as a second vibration that a point charge displaces, to the relaxation energies, Huang–Rhys factors, light, barriers and cross-sections. Cross-sections follow Alkauskas, Yan and Van de Walle (Phys. Rev. B 90, 075202), on each method's anharmonic curves. All take HSE06's electron–phonon coupling with the bands within 26 meV of the edge, uncorrected for the cell's charge, and a point charge's Sommerfeld factor at HSE06's harmonic mean mass. That analysis is by our own code. There is no spin–orbit coupling, dispersion term, vibrational entropy or narrowing of the gap by vibrations.", "lab_check": {"result": "This kind missed most of the marks that were set before it was compared with measurements. Only its levels passed. The figures are HSE06's, mostly for Si, Ge and GaN, and no gate oxide or silicon nitride was checked.", "levels": "Passed in HSE06 and DD-r²SCAN, and missed in the other two. 55 of 57 were found, and missed by 0.13 eV on average (10% of the gap), and by up to 0.67. DD-r²SCAN's missed by 0.13, HISS's by 0.18 and r²SCAN's by 0.28. Differences within a host missed by 0.14 eV, which is 90% of their mean size, though those over 0.2 eV had the right sign in 93% of pairs. The only three in oxides (Ga₂O₃ and ZnO) were all about 0.4 eV too shallow (34 to 71% of their depth). HSE06's gaps of GaN and AlN are 8% too narrow, and the other hybrids' 5 to 16% too wide. Oxides' gaps may be further off.", "relaxation_energies": "Missed. 20 were too large by 0.17 eV on average (53% of the measured mean), as an offset and not a factor, and the other hybrids' were larger still. In GaN about 0.07 eV of that comes from how the measured ones are defined. Changes within a host were good to 28%, and those over 0.1 eV had the right sign in 96% of pairs. Ten phonon energies were 37% too low, largely as they leave out the ions beyond the cell.", "light": "Missed. All 16 energies were too low, by 0.45 eV on average (17%; DD-r²SCAN's missed by 12% and HISS's by 11%) and by up to 1.3 in ZnO, though changes over 0.2 eV within a host all had the right sign. Ten widths in GaN were within 11% on average, but their order was unreliable.", "cross_sections": "Missed badly. 30 of 44 got a value. The 16 that release under three times their relaxation energy were off by a median factor of 10, and by up to 10⁵. The other 14 were off by a median factor of about 6,000, and by up to 10¹⁰ or more, nearly all too low, as were all 7 at attractive centres.", "barriers": "Missed. The cross-sections' own had a value for only 11, which missed by 0.02 eV on average, or as much as their size. Of the 16 classical barriers on the curves, 8 were under 0.1 eV, and the rest were 0.12 to 2.3 eV. So a high barrier or a small cross-section here doesn't show that the real capture is slow."}, "known_error": "A random sample, of 69 levels of 25 defects, was repeated in HSE06 in a cell about twice as large, at one k-point. In gaps over 2 eV the levels moved by 0.3% of the gap on average, the relaxation energies by 1.5% of their mean and the barriers by 5% of theirs. In narrower gaps those were 1.3%, 7% and 27%, the last mostly in a few cases. Cross-sections typically moved under twofold, but at worst by over 10⁵ (in Ge). By the later, fuller set of those repeats, about one in nine distances between the minima, and one in seven Huang–Rhys factors, moved by 10% or more. Searching 26 crossings in all coordinates changed their barriers by about 20% of their mean, and lowered 5 by over 0.1 eV. In a small cell, VASP's HSE06 repeated 172 sums of the two relaxation energies to 0.3% of their mean in the wider gaps, and to 0.5% in the narrower. In one more it ended in another electronic state, and was 55% higher. A barrier that rests on an extended curve is rough. Searching 61 defects again, with three times the random moves, found a lower state at 7 of their 183 stable charges (4%).", "definitions": "Q is the mass-weighted distance along the straight line from the higher charge's minimum (x = 0) to the lower's (x = 1). A charge's relaxation energy is its energy at the other's structure above its own minimum. Its phonon energy is from the cell's curvature along Q about that minimum, and its Huang–Rhys factor counts the phonons in its relaxation. A barrier on the curves is the least classical energy at which the two states meet, with the carrier at its band's edge. Tunnelling or a crossing off the line can make a real activation energy far lower, and a repulsive centre's field adds to it. Marcus's is (released − λ)²/4λ, for the mean relaxation energy λ, where the two are within twofold. A capture is inverted if it releases more than the final charge's relaxation energy. Light's energies are vertical ones, between the level and that band's edge. They're given where they lie in the gap and both charges keep the carrier on the defect, and don't show that it glows. A width is at half height, for a Gaussian. It takes one vibration along the line for all those in the cell, and so is narrower than they would give wherever soft and stiff ones both take part. A cross-section is for direct capture by many phonons alone, into one final structure, and is the coefficient over √(3kT/m), with the density-of-states mass. It leaves out capture through excited or hydrogen-like states, other vibrations, Auger capture and light, so a real one can be far larger. The carrier is taken to be in its band, though many oxides trap holes by themselves. A host's atom between the sites, with an empty site beside it, has sometimes just swung aside by about 1 Å, with its bonds whole. A small v is a vacancy.", "notes_with_values_in_HSE06_unless_they_name_another_method": ["Some of these results are doubtful; see the notes after them."], "band_gap_eV": {"HSE06": 8.11, "DD-r²SCAN": 10.15, "HISS": 9.45, "r²SCAN": 7.15}, "level_above_valence_band_eV": {"HSE06": 7.72, "DD-r²SCAN": 8.95, "HISS": 8.53, "r²SCAN": 6.93}, "distance_between_the_minima_u½Å": {"HSE06": 1.26, "DD-r²SCAN": 1.24, "HISS": 1.24, "r²SCAN": 1.27}, "longest_move_of_an_atom_Å": {"HSE06": 0.09, "DD-r²SCAN": 0.09, "HISS": 0.09, "r²SCAN": 0.1}, "part_of_each_relaxation_energy_from_ions_beyond_the_cell_eV": 0.39, "states": [{"charge": -1, "net_spin_μB": 1, "structure_in_HSE06": "One Zr lies on a 6-fold site of Al, with 6 O at 2.07 to 2.23 Å and 1 Zr at 2.56 Å. One Zr lies on a 6-fold site of Al, with 6 O at 2.07 to 2.23 Å and 1 Zr at 2.56 Å. Those two atoms are 2.56 Å apart.", "relaxation_energy_eV": {"HSE06": 1.03, "DD-r²SCAN": 1.07, "HISS": 1.07, "r²SCAN": 1.01}, "phonon_energy_meV": {"HSE06": 58, "DD-r²SCAN": 60, "HISS": 61, "r²SCAN": 57}, "Huang_Rhys_factor": {"HSE06": 15.0, "DD-r²SCAN": 15.0, "HISS": 15.0, "r²SCAN": 14.0}}, {"charge": -2, "net_spin_μB": 0, "structure_in_HSE06": "One Zr lies on a 6-fold site of Al, with 6 O at 2.10 to 2.27 Å and 1 Zr at 2.48 Å. One Zr lies on a 6-fold site of Al, with 6 O at 2.10 to 2.27 Å and 1 Zr at 2.48 Å. Those two atoms are 2.48 Å apart.", "relaxation_energy_eV": {"HSE06": 0.99, "DD-r²SCAN": 1.03, "HISS": 1.03, "r²SCAN": 0.97}, "phonon_energy_meV": {"HSE06": 56, "DD-r²SCAN": 59, "HISS": 59, "r²SCAN": 55}, "Huang_Rhys_factor": {"HSE06": 14.0, "DD-r²SCAN": 14.0, "HISS": 14.0, "r²SCAN": 14.0}}], "electron_capture": {"reaction": "Zr_Al–Zr_Al(-1) + e⁻ → Zr_Al–Zr_Al(-2)", "centre": "repulsive", "energy_released_eV": {"HSE06": 0.39, "DD-r²SCAN": 1.2, "HISS": 0.91, "r²SCAN": 0.22}, "barrier_on_the_curves_eV": {"HSE06": 0.09, "DD-r²SCAN": 0.01, "HISS": 0.0}, "Marcus's_barrier_eV": {"HSE06": 0.09, "DD-r²SCAN": 0.01, "HISS": 0.0, "r²SCAN": 0.15}, "emitted_light_eV": {"DD-r²SCAN": 0.17}, "absorbed_light_that_frees_the_carrier_eV": {"HSE06": 1.42, "DD-r²SCAN": 2.27, "HISS": 1.98, "r²SCAN": 1.22}, "doubts_on_the_cross_section": "The coupling along the line is very weak, as it is where symmetry forbids it, so other vibrations, or a band just past the edge, may carry the capture. The coupling is that of one of several orbitals of nearly the same energy, so the carrier's own may differ. With the coupling at Zr_Al–Zr_Al(-1) instead, HSE06 gives under 1e-24 cm².", "direct_multiphonon_cross_section_at_300_K_cm²": {"HSE06": 4.7e-22, "DD-r²SCAN": 7.1e-21, "HISS": 6.9e-21, "r²SCAN": 6.2e-23}, "its_range_among_the_hybrids_in_decades": 1.2, "in_HSE06": {"coupling_eV_per_u½Å": 0.0006, "coupling_taken_at": "Zr_Al–Zr_Al(-2)", "Sommerfeld_factor_at_300_K": 0.011, "coefficient_at_300_K_cm³_per_s": 8.8e-15, "cross_section_cm²": {"150 K": 9.8e-23, "450 K": 1.1e-21}, "its_activation_energy_near_300_K_eV": 0.06}}, "hole_capture": {"reaction": "Zr_Al–Zr_Al(-2) + h⁺ → Zr_Al–Zr_Al(-1)", "centre": "attractive", "energy_released_eV": {"HSE06": 7.72, "DD-r²SCAN": 8.95, "HISS": 8.53, "r²SCAN": 6.93}, "barrier_rests_on_an_extended_curve_in": "HSE06, DD-r²SCAN, HISS and r²SCAN", "barrier_on_the_curves_eV": {"HSE06": "over 2.5", "DD-r²SCAN": "over 2.5", "HISS": "over 2.5", "r²SCAN": "over 2.5"}, "Marcus's_barrier_eV": {"HSE06": "over 2.5", "DD-r²SCAN": "over 2.5", "HISS": "over 2.5", "r²SCAN": "over 2.5"}, "emitted_light_eV": {"HSE06": 6.69, "DD-r²SCAN": 7.88, "HISS": 7.46, "r²SCAN": 5.93}, "its_width_at_0_K_eV": {"HSE06": 0.67, "DD-r²SCAN": 0.68, "HISS": 0.68}, "absorbed_light_that_frees_the_carrier_eV": {"DD-r²SCAN": 9.98}, "doubts_on_the_cross_section": "In HSE06 the capture releases over three times its relaxation energy, where one vibration gives far too little, and other routes usually take over. An attractive centre often captures much faster through its hydrogen-like states.", "direct_multiphonon_cross_section_at_300_K_cm²": {"HSE06": "under 1e-24", "DD-r²SCAN": "under 1e-24", "HISS": "under 1e-24", "r²SCAN": "under 1e-24"}, "in_HSE06": {"coupling_eV_per_u½Å": 0.014, "coupling_taken_at": "Zr_Al–Zr_Al(-1)", "Sommerfeld_factor_at_300_K": 31.0}}, "agreement_between_methods": {"the_level_lies": {"in the gap's upper half": "HSE06, DD-r²SCAN, HISS and r²SCAN"}, "the_lower_barrier_on_the_curves_is": {"the electron's": "HSE06, DD-r²SCAN, HISS and r²SCAN"}, "the_electron's_capture_is": {"not inverted": "HSE06, HISS and r²SCAN", "inverted": "DD-r²SCAN"}, "the_hole's_capture_is": {"inverted": "HSE06, DD-r²SCAN, HISS and r²SCAN"}, "range_of_λ_among_the_hybrids_as_percent_of_its_mean": 4}, "atoms_in_HSE06": {"orbital_that_takes_the_carrier": "By Löwdin's projections at x = 0.5 and one k-point, which can make like atoms differ, it has 42% on Zr2 (mostly d) and 42% on Zr1 (mostly d), and 0% on the half of the atoms that is furthest from the defect.", "bonds_and_near_distances_that_change_most_Å_from_-1_to_-2": ["O2–Zr1 2.074 → 2.137", "O1–Zr2 2.074 → 2.137", "Al1–O13 1.938 → 2.000", "O14–Al2 1.938 → 1.999", "Al1–O11 1.985 → 2.046", "Al2–O12 1.985 → 2.045"], "columns": "atom | place at x = 0, in Å from the defect's middle | move to x = 1, in Å | moments at x = 0 and 1, in μB | Bader charges likewise", "nearest_atoms": ["Zr1 | 0.02 -1.26 0.23 | -0.03 0.04 -0.03 | 0.34 0.00 | 1.85 1.55", "Zr2 | -0.02 1.26 -0.23 | 0.03 -0.04 0.03 | 0.35 0.00 | 1.85 1.55", "O1 | -1.88 1.48 -1.11 | -0.02 0.03 0.00 | 0.02 0.00 | -1.66 -1.70", "O2 | 1.88 -1.48 1.12 | 0.02 -0.03 0.00 | 0.02 0.00 | -1.66 -1.70", "O3 | -0.89 0.22 1.40 | -0.01 0.01 0.04 | 0.03 0.00 | -1.60 -1.62", "O4 | 0.89 -0.22 -1.40 | 0.01 -0.01 -0.04 | 0.03 0.00 | -1.60 -1.62", "O5 | -1.56 -1.47 -1.21 | -0.03 -0.07 -0.06 | 0.03 0.00 | -1.67 -1.69", "O6 | 1.56 1.47 1.21 | 0.03 0.07 0.06 | 0.03 0.00 | -1.67 -1.69", "O7 | -1.07 -2.87 1.16 | -0.01 -0.01 0.01 | 0.01 0.00 | -1.68 -1.70", "O8 | 1.07 2.87 -1.16 | 0.01 0.01 -0.01 | 0.01 0.00 | -1.68 -1.70", "O9 | 0.83 -2.74 -1.22 | 0.00 -0.01 -0.02 | 0.00 0.00 | -1.68 -1.69", "O10 | -0.83 2.74 1.22 | -0.01 0.01 0.02 | 0.00 0.00 | -1.68 -1.69", "Al1 | -2.42 -0.05 -1.96 | 0.05 0.00 0.05 | 0.01 0.00 | 2.59 2.58", "Al2 | 2.43 0.05 1.96 | -0.05 0.00 -0.05 | 0.01 0.00 | 2.59 2.58", "O11 | -3.13 1.26 -3.28 | 0.00 0.01 0.00 | 0.00 0.00 | -1.72 -1.72", "O12 | 3.13 -1.26 3.28 | 0.00 -0.01 0.00 | 0.00 0.00 | -1.72 -1.72", "O13 | -3.14 -1.26 -3.29 | 0.00 0.00 -0.01 | 0.00 0.00 | -1.73 -1.73", "O14 | 3.14 1.26 3.29 | 0.00 0.00 0.01 | 0.00 0.00 | -1.73 -1.73"]}, "curves_in_HSE06": {"columns": "x | Q in u½Å | the cell's energy in eV above its own minimum, of Zr_Al–Zr_Al(-1) | of Zr_Al–Zr_Al(-2). Brackets mark a point that the curve leaves out, as one charge's electrons are changing their state there or before it, and a dash one that wasn't obtained.", "points": ["-2.02 | -2.55 | 2.597 | –", "-1.48 | -1.87 | 1.399 | (3.019)", "-0.97 | -1.22 | 0.600 | (2.123)", "-0.47 | -0.59 | 0.141 | 1.268", "0.00 | 0.00 | 0.000 | 0.593", "0.25 | 0.31 | 0.040 | 0.335", "0.50 | 0.63 | 0.159 | 0.150", "0.75 | 0.94 | 0.357 | 0.038", "1.00 | 1.26 | 0.635 | 0.000", "1.49 | 1.87 | (1.236) | 0.143", "2.00 | 2.51 | – | 0.604", "2.51 | 3.16 | – | 1.403", "3.05 | 3.84 | – | 2.603"]}, "host_crystal": {"primitive_cell_Å": ["-4.7596 0.0000 0.0000", "2.3798 -4.1219 0.0000", "-2.3798 1.3740 4.3321"], "supercell_matrix": [[-2, -3, -1], [0, 2, -1], [3, 0, -1]], "nearest_image_Å": 12.7, "means_over_directions_in_r²SCAN": {"optical_permittivity": 3.1, "static_permittivity": 10.1, "mean_longitudinal_optical_phonon_meV": 108}, "masses_of_one_band_and_valley_in_HSE06": {"electron": {"density_of_states": 0.38, "harmonic_mean": 0.38}, "hole": {"density_of_states": 2.1, "harmonic_mean": 0.9}}}, "notes_on_the_results": {"notes_with_values_in_HSE06_unless_they_name_another_method": ["In r²SCAN the carrier changes its orbital on the defect between the minima. The curves keep to one orbital, so barriers beyond that change are less sure."]}, "run_times": ["HSE06 relaxation and search for lower electronic states in our DFT code, 3 runs (190 atoms): 21 to 49 s each on one H100.", "HSE06 in our DFT code: both charges' relaxations, the points of both curves, and the searches for lower electronic states (190 atoms): 182 s on one H100.", "HSE06 relaxation of the perfect supercell, and band edges in the primitive cell, in our DFT code (190 atoms): 22 s on one H200.", "HSE06 electron–phonon couplings with the band edges in our DFT code (190 atoms): 111 s on one H100.", "DD-r²SCAN in our DFT code: both charges' relaxations, the points of both curves, and the searches for lower electronic states (190 atoms): 303 s on one H100.", "DD-r²SCAN relaxation of the perfect supercell, and band edges in the primitive cell, in our DFT code (190 atoms): 14 s on one H200.", "HISS in our DFT code: both charges' relaxations, the points of both curves, and the searches for lower electronic states (190 atoms): 297 s on one H100.", "HISS relaxation of the perfect supercell, and band edges in the primitive cell, in our DFT code (190 atoms): 28 s on one H200.", "r²SCAN in our DFT code: both charges' relaxations, the points of both curves, and the searches for lower electronic states (190 atoms): 823 s on 32 vCPUs (Intel Xeon 6975P-C).", "r²SCAN relaxation of the perfect supercell, and band edges in the primitive cell, in our DFT code (190 atoms): 12 s on 32 vCPUs (AMD EPYC)."]}